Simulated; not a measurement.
{"formula": "TaPd4Au4", "space_group": "I4/mmm", "property": "electric field gradients and quadrupole couplings", "method": {"name": "r²SCAN", "program": "our DFT code", "known_error": "These runs use's own PAW data, which differ from the ground state's."}, "notes": ["The gradients are for atoms at rest. Vzz is the tensor's principal value of largest size. A coupling is the size of eQVzz/h, for the isotope's tabulated quadrupole moment Q (Stone, IAEA, INDC(NDS)-0833, 2021).", "Spin–orbit coupling is left out, which can move the gradients at and beside Ta and Au. In our tests it moved some heavy elements' by next to nothing, and Bi's in Bi₂Se₃ by over half."], "caution": "Some of these results are doubtful; see the notes after them.", "structure": {"cell": {"a": 8.685, "c": 3.869}, "sites": [["Ta", "2a", 0, 0, 0], ["Pd", "8h", 0.3423, 0.3423, 0], ["Au", "8i", 0.3276, 0, 0]], "relaxed_in": "r²SCAN", "starting_structure": "a calculated one, made by putting other elements into a structure from the Materials Project or the Crystallography Open Database and relaxing it with the learned potential PET-OMat"}, "values": {"sites": {"Ta": {"Vzz_1e21_V_per_m2": -3.57, "asymmetry": 0.0, "isotope": "181Ta", "quadrupole_coupling_size_MHz": 274, "highest_NQR_line_MHz": 58.7}, "Pd": {"Vzz_1e21_V_per_m2": -7.0, "asymmetry": 0.4, "isotope": "105Pd", "quadrupole_coupling_size_MHz": 112, "highest_NQR_line_MHz": 32.5}, "Au": {"Vzz_1e21_V_per_m2": 7.08, "asymmetry": 0.36, "Vzz_axis": "at right angles to c (along its bonds to Au and Ta)", "isotope": "197Au", "quadrupole_coupling_size_MHz": 93.7, "highest_NQR_line_MHz": 47.8}}}, "ground_state": {"method": "r²SCAN", "program": "our DFT code", "energy_above_hull_meV_per_atom": 4, "magnetic_order": "none"}, "notes_on_the_results": {"notes": ["By Löwdin's projections in our DFT code, Au's d orbitals hold 9.68 electrons, and dxy + dx²−y² − (dxz + dyz)/2 − dz² is +0.06, with z along the axis of Vzz. These counts move charge from anions to cations, so they compare only between sites with like neighbours, and to about 0.03 electron. A positive imbalance makes Vzz more positive, but uneven p orbitals, which aren't counted, often outweigh it.", "The gradient at Pd is what is left of large parts that cancel. In our repeats of gradients over 0.3 × 10²¹ V/m² that passed our other checks, our DFT code's and VASP's sizes differed by over a quarter at 3 of 36 sites of Pd.", "The gradient at Au is less sure than the known error says. Those of linear gold(I) were 11 to 38% too small, and those of square-planar gold(III) up to 1.9 mm/s off, most of all where the measured one is near zero.", "At Ta and Pd, a coarser mesh of k-points may change the gradient by up to a quarter, or by 0.04 × 10²¹ V/m² where it is small."]}, "run_times": {"this_property": ["Our DFT code, r²SCAN single point with electric field gradients (9 atoms, 3,000 k-points): 2.8 min on 4 vCPUs (Intel Xeon).", "Our DFT code, r²SCAN single point with electric field gradients on a coarser k-mesh as a check (9 atoms, 1,296 k-points): 53 s on 4 vCPUs (Intel Xeon).", "Our DFT code, r²SCAN single point (9 atoms, 648 k-points): 14 s on 4 vCPUs (AMD EPYC).", "Together these used 16 vCPU-minutes."]}}